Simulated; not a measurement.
{"formula": "Sr2FeGaO5", "space_group": "Cmc2_1", "property": "electric field gradients and quadrupole couplings", "method": {"name": "r²SCAN+U (U = 2.5 eV on Fe)", "program": "dft", "known_error": "In our tests on 74 crystals, none a known magnet or with a U, 83 quadrupole couplings lay typically 10% from the measured ones, but small ones can be far off, and in four salts with nearly degenerate d orbitals Fe's Mössbauer splittings were mostly 1.6 to 3 times too large."}, "notes": ["The gradients are for atoms at rest. Vzz is the tensor's principal value of largest size. A coupling is the size of eQVzz/h, for the isotope's tabulated quadrupole moment Q (Stone, IAEA, INDC(NDS)-0833, 2021). A site's number counts its element's sites in the structure's order.", "The gradients are those of the magnetic state, whose order, uneven filling of the orbitals or slight distortion can give a site a gradient or an asymmetry that the structure's symmetry forbids. Where it makes a site's atoms differ, the largest is given. An NQR line leaves out the hyperfine field of that order, which would split it.", "The remaining notes are on the crystal's structure and ground state.", "In our tests on oxides, the gap in r²SCAN with a U missed measured ones by 0.5 eV on average, and was about as often too wide as too narrow.", "r²SCAN+U can choose the wrong magnetic order, or give one to a crystal that really has none."], "values": {"sites": {"Sr1": {"Vzz_1e21_V_per_m2": -10.3, "asymmetry": 0.21, "isotope": "87Sr", "quadrupole_coupling_size_MHz": 76.0, "highest_NQR_line_MHz": 12.6}, "Sr2": {"Vzz_1e21_V_per_m2": -1.18, "asymmetry": 0.42, "isotope": "87Sr", "quadrupole_coupling_size_MHz": 8.71, "highest_NQR_line_MHz": 1.43}, "Fe": {"Vzz_1e21_V_per_m2": 4.88, "asymmetry": 0.22}, "Ga": {"Vzz_1e21_V_per_m2": 6.17, "asymmetry": 0.41, "Vzz_axis": "towards a neighbouring O", "isotope": "69Ga", "quadrupole_coupling_size_MHz": 25.5, "highest_NQR_line_MHz": 13.1}, "O1": {"Vzz_1e21_V_per_m2": 7.17, "asymmetry": 0.12, "isotope": "17O", "quadrupole_coupling_size_MHz": 4.44, "highest_NQR_line_MHz": 1.33}, "O2": {"Vzz_1e21_V_per_m2": 5.09, "asymmetry": 0.57, "isotope": "17O", "quadrupole_coupling_size_MHz": 3.15, "highest_NQR_line_MHz": 0.894}, "O3": {"Vzz_1e21_V_per_m2": -3.31, "asymmetry": 0.13, "isotope": "17O", "quadrupole_coupling_size_MHz": 2.05, "highest_NQR_line_MHz": 0.612}, "O4": {"Vzz_1e21_V_per_m2": 3.2, "asymmetry": 0.76, "isotope": "17O", "quadrupole_coupling_size_MHz": 1.98, "highest_NQR_line_MHz": 0.544}, "O5": {"Vzz_1e21_V_per_m2": 6.95, "asymmetry": 0.01, "isotope": "17O", "quadrupole_coupling_size_MHz": 4.3, "highest_NQR_line_MHz": 1.29}}}, "structure": {"cell": {"a": 3.233, "b": 14.272, "c": 10.26}, "sites": [["Sr", "4a", 0, 0.1103, 0], ["Sr", "4a", 0, 0.1336, 0.3745], ["Fe", "4a", 0, 0.2206, 0.6579], ["Ga", "4a", 0, 0.4431, 0.2305], ["O", "4a", 0, 0.0518, 0.6397], ["O", "4a", 0, 0.2866, 0.0359], ["O", "4a", 0, 0.3159, 0.29], ["O", "4a", 0, 0.3504, 0.6803], ["O", "4a", 0, 0.4995, 0.8883]], "relaxed_in": "r²SCAN+U (U = 2.5 eV on Fe)", "starting_structure": "a calculated one from the Alexandria database"}, "ground_state": {"method": "r²SCAN+U", "program": "dft", "energy_above_hull_meV_per_atom": 74, "magnetic_order": "antiferromagnetic"}, "notes_on_the_results": {"notes": ["By Löwdin's projections, Ga's p orbital along the axis of Vzz holds 0.43 electrons, and the two across it 0.46 each on average. These counts move charge from anions to cations, so they compare only between sites with like neighbours, and to about 0.03 electron. In our tests an imbalance of under 0.2 electron followed the gradient poorly."]}, "run_times": {"this_property": ["r²SCAN+U single point with electric field gradients (36 atoms, 96 k-points, spin-polarised): 68 s on 16 vCPUs (AMD EPYC).", "r²SCAN+U single point (36 atoms, 96 k-points, spin-polarised): 97 s on 16 vCPUs (AMD EPYC).", "Together these used 44 vCPU-minutes."]}}